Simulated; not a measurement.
{"property": "XPS core-level shifts at a defect", "host": "monoclinic ZrO₂", "formula": "ZrO2", "space_group": "P2_1/c", "defect": "Cl on a site of O", "symbol": "Cl_O(+1)", "charge": 1, "series": ["Core-level shifts of the host's atoms around a guest on a site of O in monoclinic ZrO₂"], "method": "Every value is calculated by DFT, and not measured, in the plane-wave PAW program VASP 6.6.1. The cell has 144 sites, on a lattice from r²SCAN in our DFT code, with one mean-value k-point, a cutoff of 410 eV and the PAW files Cl_GW, O and Zr_sv. The start is the lowest state of this charge in an earlier search of many sites, shapes and spins, in r²SCAN and HSE06. Its relaxation is in the meta-GGA r²SCAN, as a closed shell. That state's bonds, charges and core levels are used to choose at most three atoms, within 5.5 Å of the defect. On that structure, r²SCAN, the screened hybrid HSE06 and the GGA PBEsol give each one's binding energy as the difference of two total energies (ΔSCF), without and with a whole core hole. Its electron leaves the cell, the valence electrons relax, and the atoms and the other core electrons are held. The hole has no spin, and there is no spin–orbit coupling. Such an energy holds a constant of the PAW file, so only its shift is given, from a reference in the same supercell. Our own code aligns each cell with the perfect one by its far atoms' core levels, and takes out the potential of a charged defect's images, as Kumagai and Oba's point charges (Phys. Rev. B 89, 195205) in the crystal's calculated static permittivity. Bader charges are from critic2, with the smooth valence density summed in the whole density's basins, so they can differ from all-electron ones. The warm-ups start from neutral atoms' density, which in a charged cell draws a harmless warning from VASP's mixer (BRMIX).", "definitions": "A positive shift is to a higher binding energy. It's that between two peaks of one sample, with one Fermi level, in the limit of few defects. A defect that moves the Fermi level also moves all the peaks together, which isn't counted. A charged defect's own potential is counted, with no screening by free carriers or by a nearby defect of the other sign. The initial-state part is from the Kohn–Sham core level in the ground state, and the screening part is the rest, which is negative where the electrons screen the hole better than at the reference. The final state is the one that an SCF with a closed shell reached, and there are no satellites, widths or intensities. Few atoms lie beside a dilute defect, so a shift doesn't show that its peak could be seen. A small v is a vacancy.", "lab_check": "This method missed its lab check, whose mark was a mean miss of 25%. On 36 shifts of a host's atom with one or two known bonds changed, r²SCAN's mean miss was 0.63 eV, or 56% of the measured shifts' mean size (59% in HSE06 and 52% in PBEsol). Of the 34 that were measured at 0.3 eV or more, it gave 33 the right sign and 1 almost no shift, but it gave the smaller shift of Si–H in silicon the wrong sign. All are lines of O, C, Si, Ge or As, so no metal's line was checked, and none was measured at a lone defect in a bulk crystal. They are of the same bond at a surface, at an interface or in a film, where its strain, screening and charge differ. Our shift was too large in 13 of the 14 where our defect was charged (mostly O–H), and too small in 15 of the 22 where it was neutral. On 6 shifts between two forms of a guest, mostly in heavily doped or implanted samples, r²SCAN's mean miss was 2.55 eV (89%), with every sign right. Most of that miss is from two shifts in SiO₂ between forms of opposite charge, which it made about 2.5 times too large.", "known_error": "In our tests in r²SCAN, a cell about twice as large moved 35 shifts at 16 charged defects by a mean 0.02 eV (1.5% of their mean size) and at most 0.08, and 12 shifts at 6 neutral ones by a mean 0.04 eV (6%) and at most 0.15, at a deep defect in silicon. A cutoff of 600 eV with harder PAW files for the light elements moved 20 shifts by a mean 0.01 eV (0.7%). Like atoms' core levels in the perfect cells differ by up to 0.04 eV, and mostly by under 0.01, so a shift of under 0.1 eV means little. Searching 61 defects again, with three times the random moves, found a lower state at 7 of their 183 stable charges (4%).", "notes": ["A list of an atom's neighbours stops at twelve or fourteen, and may skip mere contacts, so more atoms can lie within its range of lengths.", "Cl's own line isn't given, as this defect is the reference for Cl's other forms in this crystal."], "lines": [{"line": "Zr 3d", "atom": "Zr4", "which": "the Zr whose bonds the defect changes most, or one of several such, which is on or near a site of its own, 2.6 Å from the nearest part of the defect", "neighbours_in_r²SCAN": "6 O at 2.04 to 2.25 Å and 1 Cl at 2.63 Å", "Bader_charge_in_r²SCAN_e": 2.63, "against": "the line of Zr in the perfect crystal", "shift_eV": {"r²SCAN": 0.33, "HSE06": 0.35, "PBEsol": 0.3}, "agreement_between_methods": "The three methods agree on the sign. They span 0.05 eV, or 15% of their mean size.", "parts_in_r²SCAN_eV": {"initial_state": 0.4, "screening": -0.07}, "alignment_and_images_included_in_r²SCAN_eV": 0.22, "reference_sites_in_r²SCAN": [{"neighbours": "7 O at 2.05 to 2.27 Å", "Bader_charge_e": 2.66}]}, {"line": "O 1s", "atom": "O21", "which": "of the O at and around the defect, the one with the largest initial-state shift, which is on or near a site of its own, 4.4 Å from the nearest part of the defect", "neighbours_in_r²SCAN": "4 Zr at 2.05 to 2.29 Å", "Bader_charge_in_r²SCAN_e": -1.34, "against": "the line of O on the same kind of site in the perfect crystal", "shift_eV": {"r²SCAN": 0.56, "HSE06": 0.57, "PBEsol": 0.54}, "shift_from_the_mean_line_of_all_its_sites_eV": {"r²SCAN": 0.78, "HSE06": 0.82, "PBEsol": 0.76}, "agreement_between_methods": "The three methods agree on the sign. They span 0.03 eV, or 5% of their mean size.", "parts_in_r²SCAN_eV": {"initial_state": 0.5, "screening": 0.06}, "alignment_and_images_included_in_r²SCAN_eV": 0.21, "reference_sites_in_r²SCAN": [{"is_this_atom's": true, "share": 0.5, "neighbours": "4 Zr at 2.15 to 2.27 Å", "Bader_charge_e": -1.36, "shift_from_the_mean_eV": 0.22}, {"share": 0.5, "neighbours": "3 Zr at 2.05 to 2.16 Å", "Bader_charge_e": -1.3, "shift_from_the_mean_eV": -0.22}]}], "structure_in_r²SCAN": {"shape": "One Cl lies 0.68 Å from a 3-fold site of O, with 3 Zr at 2.43 to 2.63 Å and 9 O at 2.64 to 3.04 Å. The site of O that holds Cl is of kind 2 of 2, which has 3 Zr at 2.05 to 2.16 Å in the perfect crystal.", "largest_force_eV_per_Å": 0.02, "triplet_above_the_closed_shell_at_this_structure_and_k_point_eV": 4.21, "nearest_and_most_shifted_atoms": {"columns": "atom, x, y and z (Å from the defect's middle), Bader charge (e), and initial-state shift (eV; O 1s and Zr 3d) from its own site in the perfect crystal, or for one of the defect's own atoms from its reference", "rows": ["Cl1 0.000 0.000 0.000 -0.68 –", "Zr2 -2.250 -0.886 0.244 +2.59 +0.23", "Zr3 1.152 2.128 -0.281 +2.60 +0.26", "Zr4 0.568 -0.375 2.539 +2.63 +0.40", "O5 -0.940 -2.435 -0.381 -1.29 +0.10", "O6 2.047 0.866 1.465 -1.36 +0.21", "O7 0.369 1.434 -2.286 -1.30 +0.01", "O8 1.636 -1.896 1.277 -1.35 +0.16", "O9 -1.236 -1.372 2.135 -1.31 +0.22", "O10 -2.628 0.688 -1.167 -1.35 +0.21", "O11 2.605 0.795 -1.184 -1.35 +0.11", "O12 -0.726 2.899 -0.434 -1.30 +0.32", "O13 2.052 -1.770 -1.372 -1.36 +0.10", "Zr14 1.405 -0.269 -2.804 +2.66 +0.19", "Zr15 3.199 -0.722 0.255 +2.67 +0.22", "O16 -0.358 -1.333 -3.012 -1.30 +0.17", "Zr17 0.930 -3.363 -0.156 +2.66 +0.27", "O18 -3.197 -1.843 -1.388 -1.35 +0.32", "O19 1.694 3.435 1.217 -1.35 +0.31", "O20 -3.646 -1.952 1.283 -1.34 +0.39", "O21 2.134 3.512 -1.429 -1.34 +0.50", "O22 1.196 -1.807 3.890 -1.34 +0.32"]}, "primitive_cell_Å": ["5.1534 0.0000 -0.0098", "0.0000 5.2249 0.0000", "-0.8617 0.0000 5.2606"], "supercell_matrix": [[-1, -2, -1], [1, -2, 1], [-2, 1, 1]], "nearest_image_Å": 12.5}, "run_times": ["r²SCAN relaxation in VASP, with core levels and a triplet's single point (144 atoms): 2,804 s on 16 vCPUs (AMD EPYC).", "r²SCAN relaxation of the perfect cell in VASP, with core levels and Bader charges (144 atoms): 405 s on 16 vCPUs (AMD EPYC).", "r²SCAN single point in VASP, and its Bader charges in critic2, 2 runs (144 atoms): 312 to 341 s each on 16 vCPUs (AMD EPYC).", "r²SCAN single points without a core hole and with each, in VASP, from a semilocal warm-up, 3 runs (144 atoms): 513 to 598 s each on 16 vCPUs (AMD EPYC, Intel Xeon).", "HSE06 single point without a core hole, in VASP, from a semilocal warm-up, 2 runs (144 atoms): 642 to 1,351 s each on 16 vCPUs (AMD EPYC, Intel Xeon).", "HSE06 single point with a core hole, in VASP, from a semilocal warm-up, 5 runs (144 atoms): 1,145 to 1,285 s each on 16 vCPUs (AMD EPYC, Intel Xeon).", "PBEsol single points without a core hole and with each, in VASP, from a semilocal warm-up, 3 runs (144 atoms): 239 to 523 s each on 16 vCPUs (AMD EPYC, Intel Xeon).", "PBEsol single point without a core hole, in VASP, from a semilocal warm-up (144 atoms): 140 s on 16 vCPUs (AMD EPYC)."]}